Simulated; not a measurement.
{"formula": "YZr2Cu6", "space_group": "P6/mmm", "property": "plasma frequency and Fermi velocity", "method": {"name": "r²SCAN", "program": "The DFT code and BoltzTraP2 26.3.1", "known_error": "In our tests on 28 metals, its plasma frequencies missed the measured ones by 13% in the median and were mostly too high, most of all in the magnets Fe and FeSn, at 1.7 and 2.6 times the measured."}, "notes": ["BoltzTraP2 interpolated the bands from 336 irreducible k-points. The sums over the Fermi surface are at 300 K, without spin–orbit coupling. The plasma frequency is Drude's, unscreened. All electrons are taken to have one mean free path λ, which isn't calculated. Correlations that make electrons heavier are left out."], "values": {"plasma_frequency_eV": 4.22, "rms_fermi_velocity_1e5_m_per_s": 4.05, "resistivity_times_mean_free_path_1e-16_ohm_m2": 12.7, "lowest_plasma_frequency_eV": 4.14, "highest_plasma_frequency_eV": 4.26, "resistivity_times_mean_free_path_along_best_axis_1e-16_ohm_m2": 12.1, "resistivity_times_mean_free_path_along_worst_axis_1e-16_ohm_m2": 13.0}, "structure": {"cell": {"a": 7.355, "c": 3.07}, "sites": [["Y", "1a", 0, 0, 0], ["Zr", "2c", "1/3", "2/3", 0], ["Cu", "6k", 0.3369, 0, 0.5]], "relaxed_in": "r²SCAN", "starting_structure": "a calculated one from the Alexandria database"}, "ground_state": {"method": "r²SCAN", "program": "dft", "energy_above_hull_meV_per_atom": 66, "magnetic_order": "none"}, "notes_on_the_results": {"notes": ["The plasma frequency is 4.26 eV in the ab plane and 4.14 along c, with a root mean square of 4.22. On their own k-mesh, these sums have 0.67 states per eV and atom at the Fermi level.", "The resistivity times λ is 13.0 × 10⁻¹⁶ Ω m² in the ab plane and 12.1 along c, with a harmonic mean of 12.7."]}, "run_times": {"this_property": ["r²SCAN single point with band energies, 2 runs (9 atoms, 351 k-points): 16 s (bands at 64 k-points) and 21 s (bands at 132 k-points) on 4 vCPUs (AMD EPYC).", "r²SCAN single point with band energies, 3 runs (9 atoms, 351 k-points): from 11 s (bands at 336 k-points) to 16 s (bands at 320 k-points) on 16 vCPUs (AMD EPYC), summing to 41 s.", "BoltzTraP2, band interpolation and Boltzmann transport, 3 runs (9 atoms): from 5 s (7 bands, 64 irreducible k-points) to 8 s (8 bands, 132 irreducible k-points) on 4 vCPUs (AMD EPYC), summing to 20 s.", "Together these used 15 vCPU-minutes."]}}